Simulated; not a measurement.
{"formula": "HgGa2Se4", "space_group": "I-4", "property": "relaxed structure and ground state", "method": {"name": "PBEsol", "program": "VASP 6.6.1", "in_general": "The crystal is relaxed with density functional theory in VASP, a plane-wave PAW code, using PBEsol, a GGA functional, with spin. DFT starts from a learned potential's guess (PET-MAD or PET-OMat) where that lies near the starting structure, and from the starting structure too where the guess goes far. A few collinear magnetic orders are tried wherever a moment survives, and the relaxation keeps the starting symmetry unless such an order lowers it. All this is at 0 K, for perfectly ordered crystals, without zero-point energy, spin–orbit coupling, a Hubbard U or long-range dispersion forces. VASP gives the energies, forces and stresses, and our own optimiser moves the atoms and the cell, with the stress corrected for the finite cutoff."}, "structure": {"cell": {"a": 5.728, "c": 10.808}, "sites": [["Hg", "2a", 0, 0, 0], ["Ga", "2b", 0, 0, 0.5], ["Ga", "2c", 0, 0.5, 0.25], ["Se", "8g", 0.2207, 0.2443, 0.641]], "relaxed_in": "PBEsol", "starting_structure": "a calculated one from the Materials Project", "before_relaxation": {"space_group": "I-4", "cell": {"a": 5.803, "c": 10.873}, "sites": [["Hg", "2a", 0, 0, 0], ["Ga", "2b", 0, 0, 0.5], ["Ga", "2c", 0, 0.5, 0.25], ["Se", "8g", 0.225, 0.237, 0.6388]]}}, "values": {"volume_Å3_per_atom": 25.33, "density_g_per_cm3": 6.14, "formation_energy_eV_per_atom": -0.485, "band_gap_eV": 0.9, "least_direct_gap_eV": 0.9, "magnetic_order": "none"}, "notes_on_the_results": {"notes": ["Relaxed HgGa₂Se₄: space group I-4, 7 atoms in the primitive cell, 25.33 Å³ per atom, 6.14 g/cm³", "Neighbours: Hg has 4 Se at 2.65 Å [HgSe₄ tetrahedron]. Ga1 has 4 Se at 2.42 Å [GaSe₄ tetrahedron, angles 102 to 113°]. Ga2 has 4 Se at 2.43 Å [GaSe₄ tetrahedron, angles 104 to 122°]. Se has 2 Ga at 2.42 and 2.43 Å and 1 Hg at 2.65 Å. The shortest Hg–Ga distance is 3.94 Å and Ga–Ga 3.94 Å.", "Formation energy: −0.485 eV per atom, from solid Hg (space group R-3m), α-Ga (space group Cmce) and trigonal Se (space group P3_121).", "Magnetism: no moments survive from a start with parallel spins.", "Band gap (PBEsol): 0.90 eV, direct, at Γ."]}, "run_times": {"this_calculation": ["VASP, PBEsol single point, 2 runs (7 atoms): 16 s (128 k-points) and 17 s (32 k-points, spin-polarised, light settings) on 16 vCPUs (AMD EPYC).", "The learned potential PET-OMat, finite-difference Hessian to precondition DFT's relaxation (7 atoms): 6 s on 4 vCPUs (AMD EPYC).", "VASP, PBEsol relaxation (7 atoms, 4×4×4 k-mesh, 3 steps): 60 s on 16 vCPUs (AMD EPYC).", "VASP, PBEsol single point with band energies (7 atoms, 128 k-points, bands at 129 k-points): 50 s on 16 vCPUs (AMD EPYC).", "Together these used 39 vCPU-minutes."]}}